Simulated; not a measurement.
{"formula": "MnInO3", "space_group": "P6_3cm", "property": "relaxed structure and formation energy", "method": {"name": "r²SCAN+U (U = 1.7 eV on Mn)", "program": "dft", "known_error": "On oxides and halides with a U in our tests, it missed measured formation enthalpies by 0.03 eV per atom and volumes by 1% on average. Its competing phases and elements may have used one too. Put on one zero, their energies agreed within 0.13 meV per atom in nine of ten, but about one magnetic run in fifty ended in another state."}, "notes": ["A learned potential took the relaxation's first steps, and DFT finished it. No distortion of lower symmetry was looked for, except any that an order of spins or orbitals brings, so the crystal may be unstable against one.", "The hull is built from a list of measured and predicted phases of these elements, in the same method. Most of those were relaxed by a learned potential and then loosely by DFT, which in a few left the potential's cell as it was.", "The energies of the metals with a U, and of O₂, F₂ and Cl₂, each have a shift that is fitted to measured formation enthalpies.", "A label such as In1 counts that element's sites, in the structure's order.", "The formation energy is relative to Mn's fitted energy, tetragonal In and O₂'s fitted energy.", "In our tests on oxides, the gap in r²SCAN with a U missed measured ones by 0.5 eV on average, and was about as often too wide as too narrow.", "r²SCAN+U can choose the wrong magnetic order, or give one to a crystal that really has none."], "caution": "Some of these results are doubtful; see the notes after them.", "structure": {"cell": {"a": 5.912, "c": 11.477}, "sites": [["Mn", "6c", 0.3347, 0, 0], ["In", "2a", 0, 0, 0.228], ["In", "4b", "1/3", "2/3", 0.2634], ["O", "2a", 0, 0, 0.026], ["O", "4b", "1/3", "2/3", 0.4831], ["O", "6c", 0.3097, 0, 0.8348], ["O", "6c", 0.3591, 0, 0.1646]], "relaxed_in": "r²SCAN+U (U = 1.7 eV on Mn)", "before_relaxation": {"source": "a calculated one from the Materials Project", "space_group": "P-3c1", "cell": {"a": 6.009, "c": 11.655}, "sites": [["Mn", "6f", 0.3314, 0, 0.25], ["In", "2b", 0, 0, 0], ["In", "4d", "1/3", "2/3", 0.0187], ["O", "2a", 0, 0, 0.25], ["O", "4d", "1/3", "2/3", 0.2272], ["O", "12g", 0.0251, 0.3447, 0.4154]]}}, "values": {"formation_energy_eV_per_atom": -1.979, "energy_above_hull_meV_per_atom": 0, "band_gap_eV": 1.18, "gap_is_direct": true, "least_direct_gap_eV": 1.18, "density_g_per_cm3": 6.24, "volume_Å3_per_atom": 11.58, "magnetic_order": "ferrimagnetic", "kind_of_order_is_decided_in_this_method": true, "net_moment_μB_per_formula_unit": 1.33, "dimensions_of_bonding": 3, "is_polar": true, "nearest_neighbours_Å": {"Mn–O": 1.89, "In–O": 2.2}, "neighbours": {"Mn": "5 O at 1.89 to 2.00 Å [MnO₅ trigonal bipyramid]", "In1": "7 O (3 at 2.20, 3 at 2.24 and 1 at 2.32 Å)", "In2": "7 O (3 at 2.20, 3 at 2.21 and 1 at 2.52 Å)", "O1": "3 Mn at 2.00 Å and 1 In at 2.32 Å", "O2": "3 Mn at 1.98 Å and 1 In at 2.52 Å", "O3 and O4": "1 Mn at 1.89 to 1.90 Å and 3 In at 2.20 to 2.24 Å"}, "shortest_distances_of_other_pairs_Å": {"Mn–In": 3.28, "Mn–Mn": 3.41, "In–In": 3.41}, "lowest_mixture_of_other_formulas": [{"formula": "In2O3", "space_group": "Ia-3", "share_of_atoms": 0.5, "formation_energy_eV_per_atom": -1.94, "structure_is_from": "the Materials Project"}, {"formula": "Mn2O3", "space_group": "Pbca", "share_of_atoms": 0.5, "formation_energy_eV_per_atom": -2.018, "structure_is_from": "the Materials Project"}], "energy_above_that_mixture_meV_per_atom": 0}, "measured": ["The measured magnetic order is antiferromagnetic, with a magnetic cell doubled along c, at 1.5 K, by neutron diffraction, on a powder (Fabrèges et al., arXiv:1105.3640, 2011).", "The measured ordered moment of its Mn atoms is 3.25 μB, at 1.5 K, by neutron diffraction, on a powder (Fabrèges et al., arXiv:1105.3640, 2011).", "The measured Néel temperature is about 118 K, by heat capacity, on single crystals (Yu et al., arXiv:1406.4405, 2014).", "The measured direction of the moments is in the basal plane, at 1.5 K, by neutron diffraction, on a powder (Fabrèges et al., arXiv:1105.3640, 2011).", "The measured highest Raman-active phonon that isn't an LO mode is 680 cm⁻¹, at 10 K, by Raman spectroscopy, on a single crystal (Meier et al., arXiv:1912.04942, 2019).", "A real order can be non-collinear, or repeat over a longer distance than any of the few arrangements that are calculated.", "An ordered moment that is measured by neutrons includes the orbital part, and in an antiferromagnet is lowered by zero-point fluctuations of the spins, while a calculated one is the spin within a sphere."], "notes_on_the_results": {"notes": ["The crystal's relaxation began in space group P-3c1 with 30 atoms in the primitive cell, and didn't keep that symmetry.", "Through its 5 O, Mn shares edges with 3 In, and corners with 6 Mn (Mn–O–Mn 118 to 119°) and 3 In. Through its 7 O, each In shares edges with 3 Mn and 6 In, and corners with 3 Mn.", "Another structure of this formula, one from the Materials Project in space group P-3c1, lies 1 meV per atom above the crystal, which counts as a tie, and has nearly the same volume.", "The relaxed crystal is itself among the listed phases, one from the Materials Project, and the Materials Project or the COD lists a sample in that entry's space group, which needn't be the relaxed crystal's.", "Occupations of the d shells' natural orbitals, out of 1 for each spin, with U = 1.7 eV on Mn: Mn, majority 0.99 × 2, 0.98 × 2, 0.45 and minority 0.25, 0.12 × 2, 0.08, 0.07.", "The electrons with a U may settle in several states, and this is the lowest that a search found in this cell.", "The band gap is direct, at Γ. Both edges of the gap belong to the majority spin."]}, "run_times": {"relaxation_and_ground_state": ["The learned potential PET-OMat, first guess at the structure, which DFT may not use (30 atoms): 14 s on 4 vCPUs (AMD EPYC).", "r²SCAN+U single point, 4 runs (30 atoms, spin-polarised): from 18 s (36 k-points) to 29 s (16 k-points, light settings) on 4 vCPUs (AMD EPYC), summing to 96 s.", "r²SCAN+U single point, 20 runs (spin-polarised): from 14 s (30 atoms, 108 k-points, light settings) to 78 s (60 atoms, 96 k-points) on 16 vCPUs (AMD EPYC), summing to 12 min.", "r²SCAN+U search for the lowest filling of the orbitals, 3 runs (30 atoms, 9 k-points, spin-polarised, light settings): 29 to 88 s each on 4 vCPUs (AMD EPYC), summing to 2.5 min.", "r²SCAN+U relaxation, 6 runs (spin-polarised): from 26 s (30 atoms, 36 k-points, 5 steps) to 3.1 min (30 atoms, 120 k-points, 13 steps) on 16 vCPUs (AMD EPYC), summing to 7.9 min.", "r²SCAN+U single point with band energies, 2 runs (30 atoms, 192 k-points, spin-polarised): 66 s (bands at 21 k-points) and 68 s (bands at 65 k-points) on 16 vCPUs (AMD EPYC).", "Together these used 6.2 vCPU-hours."]}}